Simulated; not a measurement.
{"title": "First ligand exchange, on α-cristobalite SiO₂(101) with 4.9 single silanols per nm²: SiMe₃(NMe₂) binds at O–H and loses NMe₂ as HNMe₂, helped by one MeNH₂ from the gas, which passes the proton on", "sort": "first ligand exchange", "process": "Steps of this sort occur in an inhibitor's adsorption for area-selective deposition. These molecules and this surface are one of many combinations that were calculated for comparison, and need not be a working process.", "equation": "O–H* + SiMe₃(NMe₂) + MeNH₂ → O–SiMe₃* + HNMe₂ + MeNH₂", "notation": "A star marks what is bound to the surface. Me is methyl and NMe₂ is dimethylamido. Energies from the gas include the helping molecule's own adsorption.", "surface": "α-cristobalite SiO₂(101) with 4.9 single silanols per nm²", "molecules": ["SiMe₃(NMe₂), (dimethylamino)trimethylsilane (DMATMS)", "MeNH₂, methylamine", "HNMe₂, dimethylamine"], "series": [{"series": "on α-cristobalite SiO₂(101) with 4.9 single silanols per nm²: SiMe₃L binds at O–H and loses L as HL, helped by one MeNH₂ from the gas, which passes the proton on", "what_changes": "the ligand L", "here": "NMe₂"}, {"series": "on α-cristobalite SiO₂(101) with 4.9 single silanols per nm²: a precursor of Si binds at O–H and loses NMe₂ as HNMe₂, helped by one MeNH₂ from the gas, which passes the proton on", "what_changes": "the rest of the precursor", "here": "SiMe₃(NMe₂)"}, {"series": "on α-cristobalite SiO₂(101) with 4.9 single silanols per nm²: SiMe₃(NMe₂) binds at O–H and loses NMe₂ as HNMe₂, with or without a helper, whose own adsorption counts in energies from the gas", "what_changes": "the helping molecule", "here": "one MeNH₂ from the gas, which passes the proton on"}], "method": {"slab": "The slab was cut from the bulk crystal, with two sheets of tetrahedra. Its lowest layers are held at the bulk's places, and their cut bonds are capped with H. Its top was annealed with the learned potential PET-MAD-S 1.6, and r²SCAN+rVV10 then chose among several forms. The cell has r²SCAN+rVV10's own lattice constants. For this record DFT relaxed all but the 40 held atoms of the slab's 112 (Si₃₂H₁₆O₆₄), in a periodic cell of 12.86 by 12.86 Å at 99° (1.63 nm²) that is 27.5 Å high.", "dft": "Plane-wave PAW DFT in our DFT code, with a cutoff of 540 eV (around which the plane waves fade out), the Γ point alone, Gaussian smearing of 0.01 eV and a dipole correction. Each gas is one molecule in a box, at the same cutoff. Structures were converged on r²SCAN+rVV10's own forces, to 0.03 eV/Å unless a doubt says otherwise, by our optimiser, in which a learned potential only chooses the next point. Each energy is then a single point with a search for lower electronic states, magnetic ones included. The values in HSE06-D3(BJ), rev-vdW-DF2, RPBE and ωB97M-V are such single points on r²SCAN+rVV10's structures, and not those methods' own minima or saddles. RPBE has no dispersion term, so can put a state that dispersion binds, as it does a large adsorbed molecule, far too high.", "search": "Paths were searched with the potential PET-MAD (PET-MAD-S 1.6, learned from r²SCAN without spin), with D3(BJ) added. From 2 choices of reacting atoms it relaxed 224 poses with the bonds half made, tried to climb from 32 of them to saddles, and drove the bonds from 20 other starts, and found 25 paths, repeats included. A second learned potential made 177 further searches for saddles and relaxed 200 poses of the adsorbed gas. 7 of the lowest paths were then tried in DFT. The record gives one that runs downhill from the gas if there is one, and otherwise the lowest, preferring those without side reactions. Each saddle has a negative curvature in DFT, and was followed down on both sides. A lower path, or another reaction altogether, may exist. Any barrier between the gas and the path's start wasn't searched for in DFT.", "clusters": "A value “on a cluster” is the slab's in ωB97M-V, plus the named method's less ωB97M-V's on C6H24N2OSi2, which is cut from each structure around the reacting atoms, with H on its 3 cut bonds. A gas is its own cluster. Those runs are our DFT code's, all-electron and scalar-relativistic, with the functionals in x2c-TZVPPall with added diffuse functions, and with no counterpoise correction. CCSD(T) is on restricted Hartree–Fock orbitals, with a frozen core and frozen natural orbitals, in x2c-TZVPPall, and MP2 adds the step to x2c-QZVPPall with diffuse functions, without extrapolating. Whatever the cluster leaves out, such as most of a molecule's binding by dispersion, stays the hybrid's. As a test of the cut, the change from r²SCAN+rVV10 to ωB97M-V in the barrier differs by 0.14 eV between cluster and slab, or 13% of that value.", "zero_point_terms": "They are harmonic, from the vibrations of 14 atoms at and around the reacting bonds, with all the others held. Each is for r²SCAN+rVV10's own states, and needn't suit a method whose value is between others. None is given for a value whose free molecule isn't wholly among those atoms.", "warnings": "The optimiser's points go through the program's interface for dynamics, which can warn of a trajectory's energy whenever the search jumps to an unrelated structure. A real change of electronic state at a given structure shows against its single point, and is then listed as a doubt."}, "known_errors": ["This sort of step missed our check against measurements. Against 4 measured apparent activation energies, of silanes with silica's OH and of water with Al–CH₃, with zero-point terms added, r²SCAN+rVV10 was off by 0.27 eV on average (31% of their mean size), and too low in 2. On the same structures the error was 0.26 eV (30%) in HSE06-D3(BJ), 0.28 eV (33%) in rev-vdW-DF2, 0.48 eV (56%) in RPBE. Of 5 differences over 0.3 eV between those cases, r²SCAN+rVV10 had the right sign in 3, and was off by 0.45 eV (55%) on average. One reference was measured in supercritical CO₂, and one is our slope through two measured rates. No barrier of a metal precursor, or on a nitride, was checked. As a rough test of energies, one molecule's ligand exchanges in r²SCAN+rVV10 released this share of a whole cycle's measured heat, which includes the film's condensation: 72% for Al₂O₃.", "In 97 random steps of this kind, searched with one potential, a second search with twice the tries found a path more than 0.1 eV lower, or one with no barrier, in 16, where barriers averaged 0.9 eV. Three slower ones hadn't ended, and neither search can find a mechanism that wasn't among its routes.", "On our structures, mostly of non-metals, VASP's single points repeated 133 of r²SCAN+rVV10's barriers to 0.008 eV on average (1% of their mean size), and 159 reaction energies to 0.012 eV (1%). A finer k-mesh moved such values by under 0.01 eV on average (under 1%), and by 0.17 eV at most.", "Energies are electronic ones, extrapolated to no smearing, with no zero-point, thermal or entropy terms and no spin–orbit coupling. They hold for this slab and coverage, and the slab's size wasn't varied for this case."], "doubts": ["Some of these results are doubtful; see the notes after them."], "reacting_bonds": {"site_and_mechanism": "at an OH bonded to one Si, with that group's own hydrogen, with MeNH₂ passing the proton on", "bonds_to_form": ["H109–N136", "H140–N127", "Si113–O105"], "bonds_to_break": ["N136–H140", "O105–H109"], "bonds_free_to_break_or_stay": ["Si113–N127"]}, "outcome": "Two saddles were found on the path.", "values": [{"quantity": "barrier", "definition": "The energy of saddle 1 less that of the adsorbed complex. It's the path's largest rise from a minimum to a later saddle. The path itself starts 0.56 eV above the latter, and no barrier between those two was calculated.", "eV": {"r²SCAN+rVV10": 1.09, "CCSD(T) on a cluster": 1.15, "HSE06-D3(BJ)": 1.2, "rev-vdW-DF2": 1.11, "RPBE": 1.26, "ωB97M-V": 1.13}, "agreement": "The slab's 4 methods with dispersion span 0.11 eV, or 10% of r²SCAN+rVV10's value.", "zero_point_term_to_add_eV": {"r²SCAN+rVV10": -0.06}}, {"quantity": "saddle's energy from the gas", "definition": "The energy of saddle 1 less that of the reactants apart. It's negative where the saddle lies below the gas's level.", "eV": {"r²SCAN+rVV10": -0.72, "CCSD(T) on a cluster": -0.57, "HSE06-D3(BJ)": -0.63, "rev-vdW-DF2": -0.61, "RPBE": 1.02, "ωB97M-V": -0.59}, "agreement": "The slab's 4 methods with dispersion agree on the sign, and span 0.13 eV, or 18% of r²SCAN+rVV10's value. RPBE, without dispersion, has the opposite sign to r²SCAN+rVV10."}, {"quantity": "reverse barrier", "definition": "The energy of saddle 1 less that of the path's end. It's the largest such rise on the way back from the path's end.", "eV": {"r²SCAN+rVV10": 0.79, "CCSD(T) on a cluster": 0.94, "HSE06-D3(BJ)": 0.96, "rev-vdW-DF2": 0.75, "RPBE": 1.4, "ωB97M-V": 0.92}, "agreement": "The slab's 4 methods with dispersion span 0.21 eV, or 27% of r²SCAN+rVV10's value.", "zero_point_term_to_add_eV": {"r²SCAN+rVV10": -0.09}}, {"quantity": "adsorption energy", "definition": "The energy of the adsorbed complex less that of the reactants apart. It's negative where the gas binds, before it reacts. Only places near the reacting sites were searched.", "eV": {"r²SCAN+rVV10": -1.81, "CCSD(T) on a cluster": -1.72, "HSE06-D3(BJ)": -1.83, "rev-vdW-DF2": -1.72, "RPBE": -0.24, "ωB97M-V": -1.72}, "agreement": "The slab's 4 methods with dispersion agree on the sign, and span 0.11 eV, or 6% of r²SCAN+rVV10's value. RPBE, without dispersion, has the same sign as r²SCAN+rVV10."}, {"quantity": "reaction energy", "definition": "The energy of the products apart less that of the reactants apart. It's negative where the step releases energy. The surface after was relaxed from this path's end, and may not be in its lowest form.", "eV": {"r²SCAN+rVV10": -0.86, "CCSD(T) on a cluster": -0.88, "HSE06-D3(BJ)": -0.93, "rev-vdW-DF2": -0.78, "RPBE": -0.63, "ωB97M-V": -0.87}, "agreement": "The slab's 4 methods with dispersion agree on the sign, and span 0.15 eV, or 17% of r²SCAN+rVV10's value. RPBE, without dispersion, has the same sign as r²SCAN+rVV10."}, {"quantity": "reaction energy to the lowest product found", "definition": "The same equation's energy, to the lowest product of a separate search over sites and conformers, which a learned potential proposed and DFT relaxed. No path to that product was calculated. This case's series take this value. Its route or site, before it relaxed: at an OH bonded to one Si, with that group's own hydrogen, with MeNH₂ passing the proton on. In it O98 is bonded to Si74 and Si113; Si113 is bonded to O98, C122, C114 and C118.", "eV": {"r²SCAN+rVV10": -1.01, "HSE06-D3(BJ)": -1.1, "rev-vdW-DF2": -0.94, "RPBE": -0.68, "ωB97M-V": -1.03}, "agreement": "The slab's 4 methods with dispersion agree on the sign, and span 0.16 eV, or 16% of r²SCAN+rVV10's value. RPBE, without dispersion, has the same sign as r²SCAN+rVV10."}, {"quantity": "reaction energy before anything leaves", "definition": "The energy of the path's end less that of the reactants apart.", "eV": {"r²SCAN+rVV10": -1.51, "CCSD(T) on a cluster": -1.51, "HSE06-D3(BJ)": -1.58, "rev-vdW-DF2": -1.36, "RPBE": -0.38, "ωB97M-V": -1.51}, "agreement": "The slab's 4 methods with dispersion agree on the sign, and span 0.22 eV, or 15% of r²SCAN+rVV10's value. RPBE, without dispersion, has the same sign as r²SCAN+rVV10."}, {"quantity": "desorption energy of what leaves", "definition": "The energy of the products apart less that of the path's end. It includes the surface's relaxation afterwards, and no barrier to it was searched for.", "eV": {"r²SCAN+rVV10": 0.64, "CCSD(T) on a cluster": 0.63, "HSE06-D3(BJ)": 0.65, "rev-vdW-DF2": 0.58, "RPBE": -0.25, "ωB97M-V": 0.64}, "agreement": "The slab's 4 methods with dispersion agree on the sign, and span 0.07 eV, or 11% of r²SCAN+rVV10's value. RPBE, without dispersion, has the opposite sign to r²SCAN+rVV10."}], "notes": ["No rate is given, since the barrier or the vibrations that were calculated don't support one."], "states": {"about": "All of these are r²SCAN+rVV10's, unless a key names another method. An atom's number is its place in the cell, and a bonded neighbour is any atom within about 1.3 times the sum of the covalent radii, which at a saddle can be a mere contact. Energies count from the surface before the step, with any arriving gas far away. An imaginary wavenumber is from DFT's curvature along a direction that the optimiser's model gave, so its size is a lower limit. Stiff vibrations are the harmonic ones above 1300 cm⁻¹, of the atoms around the reacting bonds alone. A slab's gap and edges are those of the whole thin slab at its k-points, surface states and underside included, so they aren't the material's own. Where a molecule has no bound empty level, its LUMO is a state of its box. The dipole is the whole cell's, and is positive where its positive end is on top.", "in_order": [{"state": "the surface before the step", "is": "a minimum", "lengths_Å": {"O105–H109": 0.96}, "stiff_vibrations_per_cm": [3799], "bonded_neighbours_Å": {"O105": "H109 0.96, Si81 1.63", "H109": "O105 0.96"}, "bader_charges_e": {"O105": -1.45, "H109": 0.62}, "gap_eV": {"r²SCAN+rVV10": 6.72, "HSE06-D3(BJ)": 7.77}, "band_edges_from_the_vacuum_eV": {"r²SCAN+rVV10": {"highest_filled": -8.31, "lowest_empty": -1.59}, "HSE06-D3(BJ)": {"highest_filled": -9.17, "lowest_empty": -1.4}}, "dipole_e_Å": -0.08}, {"state": "the first arriving gas", "is": "a molecule of SiC₅H₁₅N", "lengths_Å": {"Si113–N127": 1.73}, "bonded_neighbours_Å": {"Si113": "N127 1.73, C118 1.87, C114 1.87, C122 1.88", "N127": "C128 1.45, C126 1.45, Si113 1.73"}, "bader_charges_e": {"Si113": 3.02, "N127": -1.51}, "homo_lumo_gap_eV": {"r²SCAN+rVV10": 4.76, "HSE06-D3(BJ)": 5.13}}, {"state": "the second arriving gas", "is": "a molecule of CH₅N", "lengths_Å": {"N136–H140": 1.01}, "stiff_vibrations_per_cm": [1334, 1660, 3496, 3572], "bonded_neighbours_Å": {"N136": "H141 1.01, H140 1.01, C135 1.46", "H140": "N136 1.01"}, "bader_charges_e": {"N136": -1.03, "H140": 0.34}, "homo_lumo_gap_eV": {"r²SCAN+rVV10": 5.53, "HSE06-D3(BJ)": 6.02}}, {"state": "the adsorbed complex", "is": "a minimum off the path, the lowest that was found with the gas whole, which may lie at another site", "energy_eV": -1.81, "lengths_Å": {"H140–N127": 3.68, "N136–H140": 1.02, "Si113–N127": 1.77, "N136–H110": 1.56, "N127–H102": 1.66}, "stiff_vibrations_per_cm": [1334, 1660, 3466, 3557, 3780], "bonded_neighbours_Å": {"H102": "O98 1.02", "H110": "O106 1.04", "Si113": "N127 1.77, C114 1.86, C122 1.86, C118 1.87", "N127": "C126 1.46, C128 1.47, Si113 1.77", "N136": "H141 1.01, H140 1.02, C135 1.47", "H140": "N136 1.02"}, "bader_charges_e": {"H102": 0.62, "H110": 0.63, "Si113": 3.0, "N127": -1.47, "N136": -1.07, "H140": 0.41, "sum over the atoms from the gas": 0.18}, "gap_eV": {"r²SCAN+rVV10": 4.85, "HSE06-D3(BJ)": 5.63}, "dipole_e_Å": 0.58}, {"state": "the path's start", "is": "a minimum", "energy_eV": -1.26, "lengths_Å": {"H109–N136": 1.47, "H140–N127": 2.08, "Si113–O105": 4.3, "N136–H140": 1.02, "O105–H109": 1.07, "Si113–N127": 1.76}}, {"state": "saddle 1", "is": "a saddle", "energy_eV": -0.72, "lengths_Å": {"H109–N136": 1.02, "H140–N127": 1.4, "Si113–O105": 2.16, "N136–H140": 1.2, "O105–H109": 2.61, "Si113–N127": 1.83}, "angles_deg": {"H140–N136–H109": 103, "O105–H109–N136": 88, "N136–H140–N127": 174, "Si113–N127–H140": 109, "H109–O105–Si113": 112, "N127–Si113–O105": 80}, "imaginary_wavenumber_per_cm": 199, "stiff_vibrations_per_cm": [1316, 1322, 1625, 1677, 1733, 3392, 3440], "bonded_neighbours_Å": {"O105": "Si81 1.56, Si113 2.16", "H109": "N136 1.02", "Si113": "N127 1.83, C118 1.88, C122 1.90, C114 1.93, O105 2.16", "N127": "C126 1.46, C128 1.47, Si113 1.83", "N136": "H141 1.02, H109 1.02, H140 1.20, C135 1.47", "H140": "N136 1.20"}, "bader_charges_e": {"O105": -1.62, "H109": 0.46, "Si113": 3.0, "N127": -1.4, "N136": -1.11, "H140": 0.52}, "gap_eV": {"r²SCAN+rVV10": 4.15, "HSE06-D3(BJ)": 4.91}, "dipole_e_Å": 0.29}, {"state": "intermediate 1", "is": "a minimum", "energy_eV": -0.88, "lengths_Å": {"H109–N136": 1.01, "H140–N127": 1.07, "Si113–O105": 1.91, "N136–H140": 1.71, "O105–H109": 2.95, "Si113–N127": 1.92}}, {"state": "saddle 2", "is": "a saddle", "energy_eV": -0.8, "lengths_Å": {"H109–N136": 1.01, "H140–N127": 1.05, "Si113–O105": 1.81, "N136–H140": 1.85, "O105–H109": 3.0, "Si113–N127": 2.07}, "angles_deg": {"H140–N136–H109": 90, "O105–H109–N136": 96, "N136–H140–N127": 166, "Si113–N127–H140": 100, "H109–O105–Si113": 112, "N127–Si113–O105": 78}, "imaginary_wavenumber_per_cm": 59, "stiff_vibrations_per_cm": [1345, 1409, 1499, 1648, 2972, 3494, 3558], "bonded_neighbours_Å": {"O105": "Si81 1.59, Si113 1.81", "H109": "N136 1.01", "Si113": "O105 1.81, C118 1.88, C114 1.93, C122 1.94, N127 2.07", "N127": "H140 1.05, C128 1.47, C126 1.47, Si113 2.07", "N136": "H109 1.01, H141 1.01, C135 1.46", "H140": "N127 1.05"}, "bader_charges_e": {"O105": -1.67, "H109": 0.38, "Si113": 3.02, "N127": -1.23, "N136": -1.08, "H140": 0.47}, "gap_eV": {"r²SCAN+rVV10": 4.3, "HSE06-D3(BJ)": 5.07}, "dipole_e_Å": 0.21}, {"state": "the path's end", "is": "a minimum", "energy_eV": -1.51, "lengths_Å": {"H109–N136": 1.01, "H140–N127": 1.02, "Si113–O105": 1.68, "N136–H140": 2.12, "O105–H109": 3.4, "Si113–N127": 4.18}, "stiff_vibrations_per_cm": [1335, 1543, 1642, 3370, 3490, 3562], "bonded_neighbours_Å": {"O105": "Si81 1.60, Si113 1.68", "H109": "N136 1.01", "Si113": "O105 1.68, C118 1.85, C114 1.86, C122 1.87", "N127": "H140 1.02, C128 1.45, C126 1.45", "N136": "H141 1.01, H109 1.01, C135 1.46", "H140": "N127 1.02"}, "bader_charges_e": {"O105": -1.68, "H109": 0.38, "Si113": 3.05, "N127": -1.07, "N136": -1.06, "H140": 0.4}, "gap_eV": {"r²SCAN+rVV10": 3.37, "HSE06-D3(BJ)": 4.27}, "dipole_e_Å": -0.06}, {"state": "the surface after the step", "is": "a minimum", "lengths_Å": {"Si113–O105": 1.65}, "bonded_neighbours_Å": {"O105": "Si81 1.59, Si113 1.65", "Si113": "O105 1.65, C114 1.85, C118 1.86, C122 1.87"}, "bader_charges_e": {"O105": -1.69, "Si113": 3.06}, "gap_eV": {"r²SCAN+rVV10": 5.84, "HSE06-D3(BJ)": 6.67}, "band_edges_from_the_vacuum_eV": {"r²SCAN+rVV10": {"highest_filled": -7.16, "lowest_empty": -1.32}, "HSE06-D3(BJ)": {"highest_filled": -7.83, "lowest_empty": -1.16}}, "dipole_e_Å": 0.21}, {"state": "the first leaving gas", "is": "a molecule of C₂H₇N", "lengths_Å": {"H140–N127": 1.01}, "stiff_vibrations_per_cm": [1477, 3515], "bonded_neighbours_Å": {"N127": "H140 1.01, C126 1.45, C128 1.45", "H140": "N127 1.01"}, "bader_charges_e": {"N127": -1.03, "H140": 0.34}, "homo_lumo_gap_eV": {"r²SCAN+rVV10": 5.15, "HSE06-D3(BJ)": 5.6}}, {"state": "the second leaving gas", "is": "a molecule of CH₅N", "lengths_Å": {"H109–N136": 1.01}, "stiff_vibrations_per_cm": [1334, 1660, 3496, 3569], "bonded_neighbours_Å": {"H109": "N136 1.01", "N136": "H141 1.01, H109 1.01, C135 1.46"}, "bader_charges_e": {"H109": 0.34, "N136": -1.03}, "homo_lumo_gap_eV": {"r²SCAN+rVV10": 5.53, "HSE06-D3(BJ)": 6.02}}]}, "structures": {"about": "Positions in Å of the reacting groups and the atoms that hold them, with the vacuum along +z. The slab is periodic in its plane, so two bonded atoms may be printed a cell apart. The minima and saddles are r²SCAN+rVV10's.", "the path's start": "Si81 5.06 12.16 12.77; O105 4.98 11.27 14.09; H109 4.29 11.38 14.89; Si113 5.49 14.51 16.86; C114 5.85 16.07 17.83; H115 6.64 15.91 18.56; H116 6.17 16.86 17.14; H117 4.97 16.44 18.36; C118 7.00 13.96 15.94; H119 7.25 14.72 15.19; H120 6.85 13.02 15.41; H121 7.86 13.86 16.61; C122 4.06 14.85 15.70; H123 3.84 13.98 15.08; H124 4.29 15.69 15.03; H125 3.17 15.12 16.28; C126 3.98 13.55 18.95; N127 4.96 13.21 17.93; C128 5.92 12.24 18.43; H129 3.25 14.27 18.56; H130 4.43 13.98 19.85; H131 3.42 12.66 19.25; H132 6.60 11.93 17.63; H133 5.39 11.34 18.78; H134 6.52 12.61 19.27; C135 3.39 9.94 16.52; N136 3.40 11.33 16.06; H137 2.80 9.79 17.43; H138 2.98 9.31 15.73; H139 4.41 9.62 16.71; H140 3.78 11.97 16.76; H141 2.47 11.62 15.79", "saddle 1": "Si81 5.07 12.25 12.92; O105 4.99 11.66 14.37; H109 3.88 9.30 14.58; Si113 5.32 12.58 16.29; C114 5.54 13.40 18.02; H115 6.35 12.97 18.61; H116 5.80 14.45 17.85; H117 4.64 13.41 18.65; C118 7.07 12.93 15.70; H119 7.12 13.96 15.34; H120 7.43 12.29 14.89; H121 7.76 12.87 16.54; C122 3.76 13.55 15.78; H123 3.00 12.86 15.43; H124 4.03 14.21 14.95; H125 3.37 14.16 16.60; C126 4.54 10.63 18.19; N127 5.02 10.85 16.82; C128 6.16 9.97 16.54; H129 3.66 11.25 18.37; H130 5.29 10.86 18.95; H131 4.25 9.58 18.30; H132 6.49 10.12 15.52; H133 5.86 8.92 16.67; H134 7.01 10.16 17.21; C135 2.43 8.66 15.91; N136 3.26 9.70 15.29; H137 1.84 9.09 16.72; H138 1.76 8.21 15.18; H139 3.08 7.88 16.32; H140 4.03 10.28 16.01; H141 2.69 10.41 14.83", "saddle 2": "Si81 5.09 12.28 12.92; O105 4.97 11.77 14.42; H109 3.40 9.22 14.56; Si113 5.14 12.56 16.04; C114 4.72 12.89 17.89; H115 5.41 12.45 18.62; H116 4.79 13.98 18.00; H117 3.70 12.62 18.18; C118 6.88 13.25 15.94; H119 6.83 14.33 15.78; H120 7.47 12.84 15.12; H121 7.42 13.09 16.87; C122 3.75 13.80 15.48; H123 2.89 13.15 15.30; H124 3.99 14.32 14.55; H125 3.50 14.53 16.25; C126 5.30 10.05 17.87; N127 5.45 10.56 16.50; C128 6.70 10.05 15.93; H129 4.35 10.37 18.29; H130 6.11 10.42 18.50; H131 5.33 8.96 17.86; H132 6.76 10.31 14.88; H133 6.76 8.96 16.05; H134 7.55 10.48 16.46; C135 2.57 8.09 16.04; N136 3.03 9.37 15.49; H137 2.21 8.24 17.06; H138 1.76 7.62 15.46; H139 3.40 7.39 16.07; H140 4.64 10.13 15.99; H141 2.26 10.01 15.37", "the path's end": "Si81 5.11 12.28 12.85; O105 4.92 11.78 14.36; H109 3.21 8.89 14.91; Si113 4.79 12.64 15.79; C114 3.18 12.18 16.60; H115 3.13 12.61 17.60; H116 2.32 12.53 16.03; H117 3.10 11.09 16.69; C118 6.23 12.23 16.87; H119 6.30 12.94 17.70; H120 7.17 12.27 16.32; H121 6.12 11.23 17.31; C122 4.80 14.47 15.38; H123 4.13 14.73 14.55; H124 5.79 14.82 15.10; H125 4.49 15.05 16.26; C126 5.06 7.91 18.63; N127 5.26 8.89 17.59; C128 6.40 8.59 16.76; H129 4.14 8.12 19.18; H130 5.89 7.96 19.35; H131 5.01 6.87 18.26; H132 6.49 9.32 15.95; H133 6.37 7.57 16.31; H134 7.32 8.65 17.35; C135 2.58 7.27 15.98; N136 2.72 8.71 15.77; H137 2.08 7.08 16.93; H138 2.03 6.74 15.20; H139 3.58 6.82 16.05; H140 4.42 8.96 17.02; H141 1.81 9.15 15.68"}, "notes_on_the_results": {"doubts": ["The path's start lies 0.56 eV above the adsorbed complex. No path up to it was converged, so a higher saddle may lie there. Or a much easier way may start from that complex.", "Another proposed path, which might be lower, came to nothing in DFT. It reacted in another way first."]}, "run_times": ["search for the step's paths with the learned potential PET-MAD and D3(BJ) (141 atoms): 12,930 s on 16 vCPUs (AMD EPYC).", "first guesses at the step's saddles with the learned potential PET-MAD and D3(BJ) (141 atoms): 916 s on 16 vCPUs (AMD EPYC).", "searches for saddles and their ends with a learned potential, and not DFT, 3 runs (141 atoms): 21 to 372 s each on one shared H100.", "turning groups about their bonds, with no energies: 3 s on 4 vCPUs (AMD EPYC).", "relaxations with a learned potential, and not DFT, 2 runs (124 to 141 atoms): 32 to 34 s each on one shared H100.", "checks of the proposed structures with the learned potential PET-MAD and D3(BJ), 2 runs (141 atoms): 87 to 351 s each on 8 vCPUs (AMD EPYC).", "r²SCAN+rVV10 relaxation in our DFT code, with the learned potential PET-MAD choosing the steps, 10 runs (112 to 141 atoms): 40 to 215 s each on 16 vCPUs (AMD EPYC, Intel Xeon).", "r²SCAN+rVV10 single point in our DFT code, with a search for lower electronic states, 15 runs (112 to 141 atoms): 43 to 115 s each on 16 vCPUs (AMD EPYC).", "r²SCAN+rVV10 relaxation of a molecule in our DFT code, with the learned potential PET-MAD choosing the steps, 5 runs (7 to 22 atoms): 19 to 37 s each on 8 vCPUs (AMD EPYC, Intel Xeon).", "r²SCAN+rVV10 single point of a molecule in our DFT code, with a search for lower electronic states, 5 runs (7 to 22 atoms): 22 to 52 s each on 8 vCPUs (AMD EPYC, Intel Xeon).", "r²SCAN+rVV10 search for saddles and their ends in our DFT code, with the learned potential PET-MAD choosing the steps, 2 runs (141 atoms): 1,460 to 7,552 s each on 16 vCPUs (AMD EPYC, Intel Xeon).", "search for the lowest product with the learned potential PET-MAD and D3(BJ) (141 atoms): 646 s on 16 vCPUs (AMD EPYC).", "rev-vdW-DF2 single point in our DFT code, with a search for lower electronic states, 2 runs (112 to 124 atoms): 34 to 51 s each on 16 vCPUs (AMD EPYC).", "RPBE single point in our DFT code, with a search for lower electronic states, 2 runs (112 to 124 atoms): 29 to 40 s each on 16 vCPUs (AMD EPYC, Intel Xeon).", "HSE06-D3(BJ) single point in our DFT code, with a search for lower electronic states, 2 runs (112 to 124 atoms): 13 to 18 s each on one H200.", "ωB97M-V single point in our DFT code, with a search for lower electronic states, 2 runs (112 to 124 atoms): 25 to 29 s each on one H200.", "rev-vdW-DF2 single point of a molecule in our DFT code, with a search for lower electronic states, 4 runs (7 to 22 atoms): 16 to 30 s each on 8 vCPUs (AMD EPYC, Intel Xeon).", "RPBE single point of a molecule in our DFT code, with a search for lower electronic states, 4 runs (7 to 22 atoms): 10 to 18 s each on 8 vCPUs (AMD EPYC, Intel Xeon).", "HSE06-D3(BJ) single point of a molecule in our DFT code, with a search for lower electronic states (22 atoms): 15 s on one H200.", "ωB97M-V single point of a molecule in our DFT code, with a search for lower electronic states (22 atoms): 19 s on one H200.", "HSE06-D3(BJ) single point of a molecule in our DFT code, with a search for lower electronic states, 3 runs (7 to 10 atoms): 20 to 26 s each on 8 vCPUs (AMD EPYC, Intel Xeon).", "ωB97M-V single point of a molecule in our DFT code, with a search for lower electronic states, 3 runs (7 to 10 atoms): 49 to 98 s each on 8 vCPUs (AMD EPYC, Intel Xeon).", "rev-vdW-DF2 single points on 5 structures in our DFT code, with a search for lower electronic states (141 atoms): 367 s on 16 vCPUs (Intel Xeon).", "RPBE single points on 5 structures in our DFT code, with a search for lower electronic states (141 atoms): 221 s on 16 vCPUs (AMD EPYC).", "HSE06-D3(BJ) single points on 5 structures in our DFT code, with a search for lower electronic states (141 atoms): 73 s on one H200.", "ωB97M-V single points on 5 structures in our DFT code, with a search for lower electronic states (141 atoms): 123 s on one H200.", "r²SCAN+rVV10 force constants by finite differences in our DFT code, 6 runs (112 to 141 atoms): 117 to 1,862 s each on 16 vCPUs (AMD EPYC, Intel Xeon).", "r²SCAN+rVV10 force constants by finite differences in our DFT code, 4 runs (7 to 22 atoms): 92 to 278 s each on 8 vCPUs (AMD EPYC, Intel Xeon).", "single points of a molecule or a capped cluster in HSE06-D3(BJ), ωB97M-V, r²SCAN+rVV10, in a triple-zeta basis, in our DFT code, 10 runs (6 to 35 atoms): 4 to 29 s each on 8 vCPUs (AMD EPYC, Intel Xeon).", "CCSD(T) of a molecule or a capped cluster in a triple-zeta basis, with MP2 in a quadruple-zeta one, in our DFT code, 4 runs (6 to 10 atoms): 7 to 15 s each on 8 vCPUs (AMD EPYC).", "CCSD(T) of a molecule or a capped cluster in a triple-zeta basis, with MP2 in a quadruple-zeta one, in our DFT code, 2 runs (18 to 22 atoms): 49 to 71 s each on 16 vCPUs (AMD EPYC).", "CCSD(T) of a molecule or a capped cluster in a triple-zeta basis, with MP2 in a quadruple-zeta one, in our DFT code, 4 runs (35 atoms): 186 to 369 s each on 32 vCPUs (AMD EPYC, Intel Xeon)."]}